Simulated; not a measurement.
{"formula": "Tl2Zr2SnSe6", "space_group": "C2/m", "property": "relaxed structure and formation energy", "method": {"name": "r²SCAN+rVV10", "program": "our DFT code"}, "notes": ["A learned potential took the relaxation's first steps, and DFT finished it. No distortion of lower symmetry was looked for, except any that an order of spins or orbitals brings, so the crystal may be unstable against one.", "The values with spin–orbit coupling rest on a further run, with no atom moved. All the others leave it out. In our tests on six compounds, our DFT code and VASP differed by 0.01 eV per atom on average in the coupling's effect on the formation energy.", "The hull is built from a list of measured and predicted phases of these elements, in the same method. Most of those were relaxed by a learned potential and then loosely by DFT, which in a few left the potential's cell as it was.", "In our tests the cohesive energies of 22 transition metals missed by 0.4 eV per atom on average, and a compound carries its elements' errors in proportion.", "Without spin–orbit coupling, which lowers free atoms of Tl, Pb, Bi and Po, the cohesive energy is too high.", "A label such as Se1 counts that element's sites, in the structure's order.", "Our list of phases has no other structure of this formula, so none was compared.", "Without spin–orbit coupling, a narrow gap in r²SCAN+rVV10 of a compound of Sb, Te, Hg or Tl can be too wide as well as too narrow."], "values": {"formation_energy_eV_per_atom": -1.082, "energy_above_hull_meV_per_atom": 7, "cohesive_energy_eV_per_atom": 4.39, "band_gap_eV": 1.14, "gap_is_direct": false, "least_direct_gap_eV": 1.43, "density_g_per_cm3": 6.23, "volume_Å3_per_atom": 28.69, "magnetic_order": "none", "formation_energy_with_spin_orbit_eV_per_atom": -1.053, "band_gap_with_spin_orbit_eV": 1.1, "least_direct_gap_with_spin_orbit_eV": 1.4, "dimensions_of_bonding": 3, "is_polar": false, "nearest_neighbours_Å": {"Zr–Se": 2.7, "Sn–Se": 2.92, "Tl–Se": 3.2}, "neighbours": {"Tl": "6 Se (2 at 3.20, 2 at 3.24 and 2 at 3.28 Å) and 1 Tl at 3.80 Å [TlSe₆ octahedron, angles 73 to 109°]", "Zr": "6 Se (2 at 2.70, 2 at 2.71 and 2 at 2.72 Å) [ZrSe₆ octahedron, angles 85 to 94°]", "Sn": "6 Se (4 at 2.92 and 2 at 2.95 Å) [SnSe₆ octahedron, angles 85 to 95°]", "Se1": "2 Zr at 2.70 Å, 1 Sn at 2.95 Å and 2 Tl at 3.28 Å", "Se2": "2 Zr at 2.71 and 2.72 Å, 1 Sn at 2.92 Å and 2 Tl at 3.20 and 3.24 Å"}, "shortest_distances_of_other_pairs_Å": {"Zr–Zr": 3.99, "Zr–Sn": 4.0}, "lowest_mixture_of_other_formulas": [{"formula": "Tl2ZrSe3", "space_group": "P2_1/m", "share_of_atoms": 0.545, "formation_energy_eV_per_atom": -1.051, "structure_is_by_analogy": true}, {"formula": "ZrSnSe3", "space_group": "Pnma", "share_of_atoms": 0.455, "formation_energy_eV_per_atom": -1.135, "structure_is_by_analogy": true}], "energy_above_that_mixture_meV_per_atom": 7}, "structure": {"cell": {"a": 6.955, "b": 11.986, "c": 7.866, "beta": 105.72}, "sites": [["Tl", "4g", 0, 0.1583, 0], ["Zr", "4h", 0, 0.3334, 0.5], ["Sn", "2c", 0, 0, 0.5], ["Se", "4i", 0.2996, 0, 0.2965], ["Se", "8j", 0.2423, 0.1782, 0.7034]], "relaxed_in": "r²SCAN+rVV10", "before_relaxation": {"source": "a calculated one from the Alexandria database", "space_group": "C2/m", "cell": {"a": 7.013, "b": 12.128, "c": 8.016, "beta": 105.68}, "sites": [["Tl", "4g", 0, 0.1594, 0], ["Zr", "4h", 0, 0.3335, 0.5], ["Sn", "2c", 0, 0, 0.5], ["Se", "4i", 0.3002, 0, 0.2987], ["Se", "8j", 0.2417, 0.1792, 0.7011]]}}, "notes_on_the_results": {"notes": ["Through its 6 Se, Tl shares edges with 3 Tl, 4 Zr and 2 Sn, and corners with 4 Zr and 2 Sn. Through its 6 Se, Zr shares edges with 4 Tl, 3 Zr and 3 Sn, and corners with 4 Tl. Through its 6 Se, Sn shares edges with 4 Tl and 6 Zr, and corners with 4 Tl.", "The formation energy is relative to hcp Tl, ω-Zr (lower in r²SCAN+rVV10 than its usual form), grey Sn and trigonal Se.", "No moments survive from a start with parallel spins.", "The band gap is indirect, from a point near k = (0.25, 0.02, 0.38) to a point near k = (0.29, 0.98, 0.17). The least direct gap lies at a point near k = (0.29, 0, 0.36). Here k is in the reciprocal axes of the conventional cell."], "on_the_method": {"known_error": "On compounds with a large volume per atom in our tests, it missed measured formation enthalpies by 0.06 eV per atom and volumes by 1.7% on average. Its competing phases and elements may have used any of our builds. Put on one zero, their energies agreed within 0.13 meV per atom in nine of ten, but about one magnetic run in fifty ended in another state."}}, "run_times": {"relaxation_and_ground_state": ["The learned potential PET-MAD, first guess at the structure, which DFT may not use (11 atoms): 10 s on 4 vCPUs (AMD EPYC).", "Our DFT code, r²SCAN+rVV10 single point, 2 runs (11 atoms): 14 s (3×3×3 k-mesh) and 22 s (30 k-points, spin-polarised) on 4 vCPUs (Intel Xeon).", "Our DFT code, r²SCAN+rVV10 relaxation, 2 runs (11 atoms): 10 s (30 k-points, 6 steps) and 15 s (144 k-points, 4 steps) on 16 vCPUs (AMD EPYC).", "Our DFT code, r²SCAN+rVV10 single point with band energies, 3 runs (11 atoms, 30 k-points): from 9 s (bands at 61 k-points) to 14 s (bands at 78 k-points) on 16 vCPUs, summing to 36 s.", "Our DFT code, r²SCAN+rVV10 single point with band energies (11 atoms, 30 k-points, bands at 27 k-points): 26 s on 4 vCPUs (Intel Xeon).", "Our DFT code, r²SCAN+rVV10+SOC single point with band energies (11 atoms, 3×3×3 k-mesh, bands at 14 k-points): 8 s on 16 vCPUs (AMD EPYC).", "Together these used 23 vCPU-minutes."]}}